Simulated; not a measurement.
{"formula": "AgInS2", "space_group": "Pna2_1", "property": "lattice thermal conductivity", "of": {"temperature_K": 300}, "method": {"name": "the phonons' Boltzmann equation with three-phonon, four-phonon and isotope scattering, and wave-like tunnelling between branches, on forces from r²SCAN", "program": "The DFT code, phono3py 4.13 and FourPhonon 1.3, with our own scripts for the force constants", "known_error": "In our test of r²SCAN near 300 K on 44 crystals that are bonded in three dimensions, it lay typically 13% above single crystals' measured values and 50% above polycrystals', and one in ten was off by a factor of 2."}, "notes": ["The conductivity is a mean over directions, for the perfect lattice as it is at 0 K, whether or not that survives to this temperature.", "The force constants were fitted to the forces in 86 randomly displaced supercells, with Born charges found by perturbation theory with r²SCAN.", "The strongest bonds set the cubic forces' share, which says little of a loosely held atom.", "The carriers' medians are weighted by the heat that each mode carries, and that of the free path needn't be the product of the other two. These medians follow whichever modes still carry the heat, so more scattering can raise them.", "Branches are counted from the lowest at each wavevector.", "The phonons' mesh has 441 wavevectors, and a listed mode's share of the heat is that of all its equivalent wavevectors together. The modes nearest Γ also stand for the longer waves that the mesh misses, so their shares, and those of the lowest frequencies, depend on the mesh. The four-phonon rates are sampled at random, so the lifetime and share of a mode that is scattered mostly that way can be far off.", "Tunnelling between branches is in the conductivity, and is left out of the shares of the heat and of the medians.", "The grains' walls are taken to scatter every phonon. The values by axis within one grain have the bulk crystal's tunnelling.", "Wavevectors q are in the reciprocal axes of the conventional cell.", "The remaining notes are on the crystal's structure and ground state.", "r²SCAN puts Cu's and Ag's filled d levels too high, so such a compound's gap is typically 0.6 to 1.1 eV too narrow, and can close."], "values": {"conductivity_W_per_m_K": 0.91, "conductivity_by_axis_W_per_m_K": {"a": 0.84, "b": 0.88, "c": 1.0}, "isotopically_pure_conductivity_W_per_m_K": 0.92, "conductivity_in_100_nm_grains_W_per_m_K": 0.66, "conductivity_by_axis_within_one_100_nm_grain_W_per_m_K": {"a": 0.62, "b": 0.62, "c": 0.73}, "frequency_below_which_heat_is_carried_in_100_nm_grains_cm-1": {"50%": 28, "90%": 95}, "percent_of_heat_by_the_lowest_three_branches_in_100_nm_grains": 57, "lattice_thermal_diffusivity_mm2_per_s": 0.59, "isochoric_heat_capacity_MJ_per_m3_K": 1.56, "heat_carriers": {"median_free_path_nm": 31, "median_speed_km_per_s": 1.5, "median_lifetime_ps": 20, "percent_of_heat_capacity_that_carries_half_the_heat": 0.4}, "frequency_below_which_heat_is_carried_cm-1": {"50%": 23, "90%": 85}, "percent_of_heat_by_frequency_cm-1": {"0 to 20": 39, "20 to 40": 35, "40 to 60": 9, "60 to 80": 6, "80 to 100": 6, "100 to 120": 2, "over 120": 4}, "percent_of_heat_by_branch": {"1": 26, "2": 30, "3": 13, "4": 2, "5": 1, "6": 1, "7 to 48": 27}, "modes_that_carry_the_most_heat": [{"branch": 3, "at": "q = (0, 1/7, 0)", "equivalent_wavevectors": 2, "frequency_cm-1": 22, "speed_km_per_s": 3.8, "lifetime_ps": 30, "percent_of_heat": 4.2}, {"branch": 2, "at": "q = (0, 1/7, 1/9)", "equivalent_wavevectors": 4, "frequency_cm-1": 16, "speed_km_per_s": 2.0, "lifetime_ps": 53, "percent_of_heat": 3.9}, {"branch": 3, "at": "q = (0, 0, 1/9)", "equivalent_wavevectors": 2, "frequency_cm-1": 25, "speed_km_per_s": 4.2, "lifetime_ps": 22, "percent_of_heat": 3.6}, {"branch": 2, "at": "q = (0, 1/7, 0)", "equivalent_wavevectors": 2, "frequency_cm-1": 10, "speed_km_per_s": 1.7, "lifetime_ps": 110, "percent_of_heat": 3.5}, {"branch": 1, "at": "q = (1/7, 0, 0)", "equivalent_wavevectors": 2, "frequency_cm-1": 11, "speed_km_per_s": 1.6, "lifetime_ps": 110, "percent_of_heat": 3.3}, {"branch": 2, "at": "q = (1/7, 1/7, 1/9)", "equivalent_wavevectors": 8, "frequency_cm-1": 18, "speed_km_per_s": 1.8, "lifetime_ps": 28, "percent_of_heat": 3.1}, {"branch": 3, "at": "q = (1/7, 0, 0)", "equivalent_wavevectors": 2, "frequency_cm-1": 26, "speed_km_per_s": 3.4, "lifetime_ps": 20, "percent_of_heat": 3.0}, {"branch": 2, "at": "q = (1/7, 1/7, 0)", "equivalent_wavevectors": 4, "frequency_cm-1": 15, "speed_km_per_s": 1.6, "lifetime_ps": 62, "percent_of_heat": 2.9}], "heat_capacity_weighted_anharmonic_linewidth_percent_of_frequency": 2.9, "that_linewidth_without_four_phonon_scattering_percent": 1.6, "cubic_forces_at_classical_thermal_displacements_percent_of_harmonic": 24, "four_phonon_percent_of_heat_carrying_phonons_scattering": 33, "tunnelling_percent_of_conductivity": 11}, "structure": {"cell": {"a": 7.049, "b": 8.297, "c": 6.744}, "sites": [["Ag", "4a", 0.0883, 0.124, 0], ["In", "4a", 0.0771, 0.6258, -0.0046], ["S", "4a", 0.0719, 0.6217, 0.3637], ["S", "4a", 0.0892, 0.1285, 0.3786]], "relaxed_in": "r²SCAN", "starting_structure": "a measured one from the Crystallography Open Database"}, "ground_state": {"method": "r²SCAN", "program": "dft", "energy_above_hull_meV_per_atom": 0, "magnetic_order": "none"}, "notes_on_the_results": {"notes": ["The conductivity would be 60% higher without four-phonon scattering, and unchanged in the relaxation-time approximation.", "Our own correction for the longest sound waves, which phono3py's mesh samples poorly, gives 16% of the conductivity.", "Tunnelling isn't calculated again for the mean values without four-phonon scattering, with one isotope of each element and in grains, but is held at 0.10 W/(m K).", "By the fitted force constants, the lowest optical mode at Γ is 31 cm⁻¹, with 76% of its kinetic energy on Ag, 13% on S and 11% on In; and the lowest mode of the waves that double the cell, at q = (1/2, 0, 0), is 28 cm⁻¹, with 67% of its kinetic energy on Ag, 17% on In and 16% on S. Under 40 cm⁻¹ the fit can be off by tens of cm⁻¹, and can hide a weak instability.", "A separate calculation of its harmonic spectrum, by frozen waves, found no imaginary mode at its own wavevectors."]}, "run_times": {"this_property": ["Drawing of randomly displaced supercells: 1 s on 4 vCPUs (AMD EPYC).", "r²SCAN single point, 90 runs: from 11 s (48 atoms, 6 k-points) to 59 s (80 atoms, 9 k-points) on 16 vCPUs (AMD EPYC), summing to 29 min.", "r²SCAN DFPT permittivity and Born charges with their ground state (16 atoms, 72 k-points, 294-point k-mesh for the density and further k-points of its own for the field's response): 2.6 min on 16 vCPUs (AMD EPYC).", "phono3py and FourPhonon, phonon Boltzmann transport with three-phonon scattering and randomly sampled four-phonon processes, after a fit of force constants to given forces (16 atoms, 441 three-phonon q-points): 3.5 min on 16 vCPUs (AMD EPYC).", "Together these used 9.4 vCPU-hours."]}}